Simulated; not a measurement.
{"formula": "Y2Rh3Zn", "space_group": "P6_3/mmc", "property": "optical response and colour of a metal", "method": {"name": "r²SCAN", "program": "dft", "known_error": "In our tests on 21 metals, its reflectance near 633 nm missed the measured one by 4 percentage points in the median, but by 19 to 28 in copper, TiN and AuAl₂, and in an earlier test by 38 in VN."}, "notes": ["The spectrum is that of independent particles, without local fields or spin–orbit coupling. The free electrons' damping isn't calculated, but taken as 0.1 eV. The transitions between bands are smeared by 0.1 eV, and their lifetimes, which would smooth peaks and dips, are left out.", "A reflectance is a flat surface's at normal incidence, and the colour is that of its mirror reflection in daylight. They and ε are means over polarisations. The film is free-standing and has that mean ε, and the sunlight is AM1.5G. The sphere is far smaller than the wavelength, and a value for a range is a mean over photon energy.", "The lowest plasmon is taken as the first energy at which ε₁ rises through zero with an ε₂ under 2, or under 5 if that zero is sharp."], "structure": {"cell": {"a": 5.499, "c": 8.091}, "sites": [["Y", "4f", "1/3", "2/3", 0.0584], ["Rh", "6h", 0.833, 0.666, 0.25], ["Zn", "2a", 0, 0, 0]], "relaxed_in": "r²SCAN", "starting_structure": "a calculated one from the Alexandria database"}, "values": {"unscreened_plasma_energy_of_free_electrons_eV": 3.35, "least_unscreened_plasma_energy_over_polarisations_eV": 3.29, "polarisation_of_plasmon_and_onset": "none, as they are those of the mean ε", "lowest_plasmon_eV": null, "interband_onset_eV": null, "reflectance_percent": {"450 nm": 57, "550 nm": 55, "633 nm": 58, "650 nm": 58}, "permittivity_at_633_nm": {"ε1": -2.0, "ε2": 23}, "interband_ε2": {"0.5 eV": 65, "0.75 eV": 43, "1 eV": 40, "1.25 eV": 38, "1.5 eV": 32, "2 eV": 22, "3 eV": 17, "5 eV": 6.6}, "plasmonic_quality_−ε1/ε2_at_633_nm": 0.09, "colour_CIELAB": {"L*": 80, "a*": 1, "b*": -1, "C*": 1}, "sunlight_absorbed_by_an_opaque_piece_percent": 39, "daylight_through_a_10_nm_film_percent": 20, "width_of_hyperbolic_range_eV": 0.0, "absorption_of_a_small_sphere_in_water_um2_per_um3": {"400 to 700 nm": 13, "700 to 1350 nm": 4.2}, "mean_interband_ε2_from_800_to_2500_nm": 42}, "ground_state": {"method": "r²SCAN", "program": "dft", "energy_above_hull_meV_per_atom": 21, "magnetic_order": "none"}, "notes_on_the_results": {"notes": ["The free electrons' plasma energy is 3.35 eV (3.3 across c and 3.5 along c). The mean ε₁ first rises through zero at 0.83 eV, but with an ε₂ of 43 that is too damped to count as a plasmon. The mean ε has no plasmon up to 24 eV.", "The mean ε₂ of the transitions between bands is already over 1 at 0.3 eV, the lowest energy that is looked at, so no onset is given.", "At 633 nm, by axis, ε is −3.4 + 22i across c and 0.96 + 25i along c. Depending on the polarisation, it reflects 58% across c and 56% along c, a contrast of 2 points.", "The absorption of a small sphere of it in water has no strong, clear peak between 0.5 and 5 eV, but rises to 79 μm² per μm³ by 5 eV. The sphere's plasmon needs ε₁ near −3.5 and a small ε₂.", "From 1.28 eV to 2.58 eV, ε₁ is negative for one polarisation and positive for another, and that is the widest of several such stretches. But to count as hyperbolic it has to be larger in size than ε₂ in both, and no such range is 0.05 eV wide. Within that stretch it comes nearest at 2.42 eV, where ε is −4.2 + 20i across c and 5.7 + 26i along c.", "The remaining notes are on the crystal's structure and ground state.", "The crystal lies 21 meV per atom above another structure of this formula, one built by analogy with a form of Y₂Rh₃Pt, in space group R-3m."]}, "run_times": {"this_property": ["r²SCAN single point with independent-particle optics (12 atoms, 384 k-points, 199 bands, k·p interpolation between the k-points): 3.3 min on 4 vCPUs (Intel Xeon)."]}}